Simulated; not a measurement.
{"formula": "AcSiBO5", "space_group": "P3_121", "property": "band gap", "method": {"name": "HSE06, without phonons or spin–orbit coupling, but for the values that name the coupling", "program": "dft"}, "notes": ["The change that spin–orbit coupling makes to the gap is from HSE06 made self-consistent with it."], "values": {"band_gap_eV": 6.96, "gap_type": "direct", "valence_top_at": "Γ", "conduction_bottom_at": "Γ", "least_direct_gap_eV": 6.96, "band_gap_with_spin_orbit_eV": 6.95, "least_direct_gap_with_spin_orbit_eV": 6.95}, "structure": {"cell": {"a": 6.989, "c": 6.886}, "sites": [["Ac", "3a", 0.3949, 0, "1/3"], ["Si", "3b", 0.4086, 0, "5/6"], ["B", "3a", 0.8935, 0, "1/3"], ["O", "3b", 0.9633, 0, "5/6"], ["O", "6c", 0.1377, 0.5949, 0.3253], ["O", "6c", 0.1484, 0.3359, 0.029]], "relaxed_in": "r²SCAN", "starting_structure": "a guess, made by putting other elements into another crystal's structure, and relaxing or resizing it with learned potentials"}, "ground_state": {"method": "r²SCAN", "program": "dft", "energy_above_hull_meV_per_atom": 0, "band_gap_eV": 5.89, "band_gap_with_spin_orbit_eV": 5.89, "magnetic_order": "none"}, "notes_on_the_results": {"notes": ["The remaining notes are on the crystal's structure and ground state.", "The crystal's relaxation began in space group P3_1 with 24 atoms in the primitive cell, and ended within 0.03 Å of the higher symmetry of space group P3_121."], "on_the_method": {"known_error": "In our tests on 19 crystals other than halides to which it gave over 6 eV, HSE06 missed the measured gap, mostly an edge of absorption, by 0.65 eV on average, and was usually too narrow."}}, "run_times": {"this_property": ["HSE06 single point with band energies (24 atoms, 18 k-points, bands at 2 k-points): 34 s on 16 vCPUs (Intel Xeon).", "HSE06 single point (24 atoms, 18 k-points): 30 s on 16 vCPUs (Intel Xeon).", "HSE06+SOC single point (24 atoms, 18 k-points): 5.1 min on 32 vCPUs (Intel Xeon).", "Together these used 3.0 vCPU-hours."]}}